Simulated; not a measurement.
{"formula": "Li2FeScO4", "space_group": "Imma", "property": "band gap", "method": {"name": "HSE06, without phonons or spin–orbit coupling", "program": "dft", "known_error": "In our tests on 44 magnetic insulators of 3d metals, HSE06 missed the measured gap, mostly an edge of absorption, by 0.7 eV on average, and was usually too wide."}, "notes": ["Whether the gap is direct is judged in the zone of the magnetic cell, which is twice as large as the crystal's primitive cell and folds its bands.", "Excitations within a partly filled d shell can absorb light far below this gap.", "The remaining notes are on the crystal's structure and ground state.", "r²SCAN+U can choose the wrong magnetic order, or give one to a crystal that really has none."], "values": {"band_gap_eV": 3.07, "gap_type": "direct", "least_direct_gap_eV": 3.07, "sizes_of_the_largest_moments_within_atomic_spheres_μB": {"Fe": 4.04, "O": 0.22}}, "structure": {"cell": {"a": 5.966, "b": 6.103, "c": 8.48}, "sites": [["Li", "4a", 0, 0, 0], ["Li", "4c", 0.25, 0.25, 0.25], ["Fe", "4d", 0.25, 0.25, 0.75], ["Sc", "4b", 0, 0, 0.5], ["O", "8h", 0, 0.0182, 0.7471], ["O", "8i", 0.2397, 0.25, 0.5081]], "relaxed_in": "r²SCAN+U (U = 2.5 eV on Fe)", "starting_structure": "a calculated one, made by putting other elements into a structure from the Materials Project or the Crystallography Open Database and relaxing it with the learned potential PET-OMat"}, "ground_state": {"method": "r²SCAN+U", "program": "dft", "energy_above_hull_meV_per_atom": 47, "band_gap_eV": 2.13, "magnetic_order": "antiferromagnetic"}, "run_times": {"this_property": ["HSE06 single point with band energies (32 atoms, 24 k-points, bands at 5 k-points, spin-polarised): 85 s on 16 vCPUs (Intel Xeon)."]}}